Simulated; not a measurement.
{"formula": "Tl3Mn2ZrSe6", "space_group": "C2/m", "property": "band gap", "method": {"name": "HSE06, without phonons or spin–orbit coupling", "program": "dft", "known_error": "In our tests HSE06 left no gap in two magnets that are measured to have one of about 1 eV or more."}, "notes": ["The calculation keeps the crystal's symmetry, so it could miss a gap that needs orbitals or charges to order, or atoms to pair.", "The remaining notes are on the crystal's structure and ground state.", "Without a U, r²SCAN+rVV10 can turn an insulating sulfide or selenide with moments into a metal, as r²SCAN did GaV₄S₈ in our tests, though most such metals had no gap in HSE06 either.", "r²SCAN+rVV10 can give a metal moments that are too large, or that the real one lacks, and can choose the wrong order."], "values": {"band_gap_eV": 0.0}, "structure": {"cell": {"a": 6.749, "b": 11.699, "c": 7.839, "beta": 106.58}, "sites": [["Tl", "2a", 0, 0, 0], ["Tl", "4g", 0, 0.3364, 0], ["Mn", "4h", 0, 0.1672, 0.5], ["Zr", "2d", 0, 0.5, 0.5], ["Se", "4i", 0.2286, 0, 0.6948], ["Se", "8j", 0.2332, 0.3319, 0.6962]], "relaxed_in": "r²SCAN+rVV10", "starting_structure": "a calculated one from the Alexandria database"}, "ground_state": {"method": "r²SCAN+rVV10", "program": "dft", "energy_above_hull_meV_per_atom": 20, "band_gap_eV": 0.0, "band_gap_with_spin_orbit_eV": 0.0, "magnetic_order": "ferromagnetic"}, "notes_on_the_results": {"notes": ["Neither spin has a gap at the Fermi level in HSE06.", "The remaining notes are on the crystal's structure and ground state.", "The ground state's Fermi level lies about 0.6 eV below a gap of about 0.5 eV, with 1 hole between them for every 12 atoms."]}, "run_times": {"this_property": ["HSE06 single point with band energies, 2 runs (12 atoms, 48 k-points, bands at 12 k-points, spin-polarised): 97 to 98 s each on 16 vCPUs (Intel Xeon).", "PBEsol+U single point, 2 runs (12 atoms, 12 k-points, spin-polarised): 13 s each on 4 vCPUs (Intel Xeon).", "PBEsol+U search for the lowest filling of the orbitals (12 atoms, 12 k-points, spin-polarised, light settings): 16 s on 4 vCPUs (Intel Xeon).", "Together these used 55 vCPU-minutes."]}}